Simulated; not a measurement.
{"formula": "FrCeCdTe3", "space_group": "Cmcm", "property": "electric field gradients and quadrupole couplings", "method": {"name": "r²SCAN+rVV10", "program": "dft", "known_error": "In our tests on 74 crystals, none a known magnet or with a U, 83 quadrupole couplings lay typically 10% from the measured ones, but small ones can be far off, and in four salts with nearly degenerate d orbitals Fe's Mössbauer splittings were mostly 1.6 to 3 times too large."}, "notes": ["The gradients are for atoms at rest. Vzz is the tensor's principal value of largest size. A site's number counts its element's sites in the structure's order.", "Spin–orbit coupling is left out, which can move the gradients at and beside Ce and Te. In our tests it moved some heavy elements' by next to nothing, and Bi's in Bi₂Se₃ by over half.", "We haven't compared a gradient at Fr with measurement, so the known error doesn't cover it.", "The gradients are those of the magnetic state, whose order, uneven filling of the orbitals or slight distortion can give a site a gradient or an asymmetry that the structure's symmetry forbids. Where it makes a site's atoms differ, the largest is given.", "The remaining notes are on the crystal's structure and ground state.", "Nearly all the compounds of Fr from which the hull is built are copies of like elements' compounds, so a missing competing phase is likelier than usual.", "r²SCAN leaves the 4f electron of trivalent Ce at the Fermi level, which can make an insulator a metal. A partly filled 4f shell has several states in r²SCAN, and a calculation can end in one that is up to 0.1 eV per atom above the lowest.", "r²SCAN+rVV10 can choose the wrong magnetic order, or give one to a crystal that really has none."], "caution": "Some of these results are doubtful; see the notes after them.", "values": {"sites": {"Fr": {"Vzz_1e21_V_per_m2": 6.57, "asymmetry": 0.19}, "Ce": {"Vzz_1e21_V_per_m2": null}, "Cd": {"Vzz_1e21_V_per_m2": -5.74, "asymmetry": 0.16, "Vzz_axis": "along c"}, "Te1": {"Vzz_1e21_V_per_m2": -17.6, "asymmetry": 0.92}, "Te2": {"Vzz_1e21_V_per_m2": 26.7, "asymmetry": 0.01}}}, "structure": {"cell": {"a": 4.634, "b": 16.964, "c": 12.109}, "sites": [["Fr", "4c", 0, 0.2542, 0.25], ["Ce", "4a", 0, 0, 0], ["Cd", "4c", 0, 0.5401, 0.25], ["Te", "4c", 0, 0.9377, 0.25], ["Te", "8f", 0, 0.3741, 0.5519]], "relaxed_in": "r²SCAN+rVV10", "starting_structure": "a guess, made by putting other elements into another crystal's structure, with its cell estimated from like compounds, by learned potentials and a fit to DFT's volumes"}, "ground_state": {"method": "r²SCAN+rVV10", "program": "dft", "energy_above_hull_meV_per_atom": 0, "magnetic_order": "antiferromagnetic"}, "notes_on_the_results": {"notes": ["In 10²¹ V/m², Vzz comes out as +4.26 (asymmetry 0.20) at Ce. That isn't given as a value, since the f shell may be partly filled, and this calculation can't be relied on for which of its orbitals are filled.", "Where the asymmetry is near 1, Vzz's sign and axis say little.", "The remaining notes are on the crystal's structure and ground state.", "Beside the open 4f shell of trivalent Ce, the gap in r²SCAN+rVV10 usually opens at the 4f levels, and one of this size was typically a third of HSE06's in our tests."]}, "run_times": {"this_property": ["r²SCAN+rVV10 single point with electric field gradients (24 atoms, 48 k-points, spin-polarised): 2.2 min on 16 vCPUs (Intel Xeon)."]}}